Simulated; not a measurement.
{"material": "amorphous SiO₂/largely crystalline HfO₂ with an oxide layer of 75% Ca and 25% Ti", "family": "dipole layers between amorphous silica and largely crystalline hafnia", "design": {"dopant": "Ti", "codopant": "Ca", "share": 75}, "added_cations_1e14_per_cm2": {"Ca": 5.44, "Ti": 1.81}, "method": "Learned potentials made this structure. NEP89 quenched the two films, and PET-MAD relaxed them, and then, with every mass set to 25 u, melted the middle of the stack at 5000 K, held it at 3200 K for 4.5 ps, cooled it to 1400 K in 9 ps and then to 100 K, and relaxed it. r²SCAN at 500 eV (PAW, Γ point, dipole correction) then relaxed it for up to 12 steps, towards 0.12 eV/Å. Atoms tagged 0 stayed where the potentials put them, and those tagged 2 moved as one body. The undoped stacks' and crystalline oxides' values were calculated beforehand in the DFT code, with the same PAW files. A threshold shift is the vacuum step of a blank, which is the same stack with a layer of HfO₂, less this stack's.", "check_against_measurements": "This method missed its check: for six elements, differences between mean shifts were 0.32 V off, where 0.25 was allowed and predicting no change gives 0.44. That supports a large change's direction, and not its size. The other quantities are unchecked. No measured shift was compared for Ca. Measured with Ti alone, in other stacks: about +0.25 V for 1 nm of its oxide (Maeng et al., Applied Physics Letters 96, 082905, 2010).", "limits": "There is no silicon channel, gate metal or fixed charge, and the layer was put at the interface by hand. The potentials have no explicit long-range electrostatics. PET-MAD's energies favour large dipoles more than r²SCAN's do, so it probably exaggerates differences between layers. The slab's free faces can set its gap. The melt's height is fixed by an assumed volume for each oxide, which the added thickness mostly repeats.", "note": "This is one small glass. Its step scatters from glass to glass by 0.6 to 1.2 V, depending on the layer, so only the mean of many is a prediction. A state's shares are as the DFT code divides it among the atoms, and another division would give other shares.", "zero_of_the_shifts": "The blank only adds HfO₂ to HfO₂, which should shift nothing, yet its vacuum step lies 0.26 ± 0.05 V from that of the stack with no layer, for an unknown cause. So the zero of these shifts is unsure by about that much, and those from the blank were mostly more negative than the measured ones.", "threshold_shift_of_all_cells_V": {"mean": -0.563, "standard_error": 0.072, "cells": 128, "mean_from_the_stack_with_no_layer": -0.298}, "r2SCAN": {"vacuum_step_hafnia_less_silica_eV": 0.385, "slab_gap_eV": 3.581, "highest_filled_state_shares": {"Si": 0.0, "O": 0.95, "Hf": 0.05, "Ca": 0.0, "Ti": 0.0}, "lowest_empty_state_shares": {"Si": 0.26, "O": 0.63, "Hf": 0.02, "Ca": 0.08, "Ti": 0.01}, "threshold_shift_V": -2.298, "largest_force_left_eV_per_angstrom": 0.068, "dopants": {"Ca": {"effective_coordination_number": 4.84, "oxygen_bond_angstrom": 2.368, "share_of_its_oxygens_on_Si": 0.62, "share_of_its_oxygens_on_Hf": 0.58}, "Ti": {"effective_coordination_number": 4.4, "oxygen_bond_angstrom": 1.864, "share_of_its_oxygens_on_Si": 0.1, "share_of_its_oxygens_on_Hf": 0.8}}, "Si_O_Si_bridges": 40, "oxygens_on_one_Si": 16, "O_O_bonds": 0}, "structure_from_the_learned_potentials": {"cell_angstrom": [10.5, 10.5, 29.0], "elements": "Si Si O O O O Si Si O Si Si Si O O Si O O O O O Si Si Si O Si Si O O Si Si O Si O O O O O Si Si O O O O O O O O O O O Si O Si O O O Si O O O Si O O O O O O O O Si Si O O O O O O O O Hf Hf O Hf Hf O O Hf O O Hf Hf O O O Hf O O O O O O O Hf O O Hf Hf Hf Hf O O Hf Hf O O O Hf Hf O O O O O O Hf O O Hf Hf O O O O Hf O O Hf O O O Hf O Hf O Ca O O O Ti Ca O Ti Ca O Ca O O O O Ca O Ca", "tags": "010100010111011111010101011000001110111100011011101101011010000110011010122222112222222112211212121211111112222112212221112122121212211111221111111111111111111111", "positions_angstrom": [[0.085, 1.847, 6.38], [0.843, 7.768, 9.01], [5.733, 1.923, 9.043], [1.755, 3.256, 12.052], [9.48, 2.924, 5.749], [9.494, 8.159, 6.32], [8.336, 3.964, 6.376], [4.327, 0.213, 12.777], [6.788, 7.422, 6.09], [2.611, 2.174, 11.093], [6.95, 2.176, 10.119], [4.973, 8.089, 16.846], [6.843, 3.628, 5.801], [3.337, 6.854, 12.134], [4.509, 7.864, 11.53], [2.9, 5.011, 14.313], [8.581, 6.024, 10.667], [4.04, 9.423, 11.872], [8.656, 5.58, 6.272], [10.48, 6.438, 8.561], [0.212, 9.227, 6.671], [0.568, 4.149, 12.764], [4.4, 2.756, 8.648], [9.44, 4.111, 12.31], [8.275, 7.118, 6.752], [9.207, 6.914, 9.484], [0.283, 3.544, 14.234], [4.267, 8.167, 5.309], [3.259, 9.254, 6.059], [3.869, 7.798, 8.427], [1.657, 8.867, 5.948], [5.261, 3.991, 6.062], [8.073, 1.531, 13.946], [5.908, 7.502, 12.113], [1.753, 6.896, 17.005], [4.216, 2.88, 5.437], [8.025, 4.29, 18.286], [7.362, 0.661, 12.756], [9.657, 9.472, 15.045], [3.441, 3.053, 9.94], [1.594, 2.156, 5.831], [10.28, 0.24, 6.184], [2.362, 7.375, 8.855], [4.581, 7.852, 9.867], [6.561, 7.978, 17.295], [8.092, 7.309, 8.372], [8.38, 1.598, 9.531], [1.598, 1.011, 10.754], [7.315, 3.742, 10.556], [3.715, 9.208, 7.63], [8.753, 4.414, 10.889], [3.928, 1.648, 12.003], [5.203, 6.975, 5.988], [8.111, 8.994, 14.922], [8.313, 3.641, 7.956], [10.338, 8.049, 15.479], [1.492, 7.898, 15.803], [0.012, 2.103, 7.982], [10.234, 8.015, 10.302], [4.516, 6.73, 7.428], [3.172, 1.799, 6.108], [5.078, 5.465, 5.362], [3.427, 1.845, 7.719], [1.034, 5.694, 12.68], [9.9, 3.793, 9.917], [3.462, 0.288, 5.552], [4.916, 3.97, 7.675], [3.387, 0.401, 14.046], [6.696, 1.502, 11.522], [9.313, 2.744, 8.85], [2.456, 6.251, 13.371], [0.502, 9.185, 8.29], [10.47, 1.112, 18.864], [4.33, 4.264, 21.878], [1.853, 2.509, 23.636], [4.662, 6.014, 23.69], [9.912, 2.506, 23.691], [1.854, 6.011, 23.637], [5.879, 0.189, 13.401], [9.087, 2.546, 18.299], [3.219, 9.51, 22.163], [7.102, 9.512, 23.635], [5.807, 7.76, 23.265], [0.556, 4.256, 23.266], [4.33, 0.762, 21.879], [1.802, 7.761, 21.677], [0.555, 7.757, 23.264], [3.05, 5.977, 20.028], [8.374, 9.626, 20.016], [0.558, 0.757, 23.266], [8.47, 9.51, 22.163], [10.413, 10.347, 13.905], [7.102, 5.49, 16.269], [9.582, 0.758, 21.878], [4.016, 2.667, 18.072], [7.052, 7.757, 21.678], [9.266, 2.712, 16.278], [1.853, 9.509, 23.636], [4.74, 6.863, 15.796], [7.104, 6.012, 23.637], [8.33, 6.083, 20.037], [2.971, 9.464, 20.112], [6.528, 4.402, 19.529], [9.738, 10.49, 16.319], [5.526, 2.388, 19.438], [2.314, 7.7, 19.143], [1.777, 4.465, 19.587], [3.219, 6.013, 22.163], [5.805, 0.76, 23.265], [4.661, 9.51, 23.69], [7.1, 2.509, 23.635], [3.198, 0.322, 16.046], [9.515, 9.761, 18.366], [9.913, 6.008, 23.688], [1.802, 4.26, 21.68], [8.45, 6.284, 14.227], [8.469, 2.507, 22.164], [8.47, 6.008, 22.163], [4.659, 2.513, 23.691], [5.851, 9.485, 19.55], [4.853, 9.569, 16.148], [1.881, 9.386, 16.175], [9.58, 4.256, 21.879], [8.114, 2.392, 20.084], [3.22, 2.512, 22.163], [7.052, 0.759, 21.679], [3.02, 0.824, 18.037], [5.804, 4.261, 23.267], [10.415, 1.675, 15.067], [7.05, 4.261, 21.68], [5.838, 6.217, 19.566], [1.802, 0.762, 21.678], [9.581, 7.759, 21.876], [6.972, 7.815, 19.413], [4.586, 1.897, 16.271], [0.649, 6.273, 19.344], [6.709, 0.718, 19.671], [1.736, 1.824, 15.67], [4.331, 7.762, 21.876], [9.912, 9.507, 23.69], [1.82, 0.52, 19.573], [10.464, 3.95, 18.838], [8.322, 7.026, 16.036], [8.87, 7.814, 18.11], [1.233, 4.765, 16.13], [3.938, 7.983, 18.066], [2.553, 4.015, 17.782], [8.288, 10.012, 12.122], [9.552, 5.721, 18.634], [6.692, 0.392, 15.796], [9.709, 5.733, 16.791], [5.403, 5.143, 16.057], [3.769, 2.945, 14.167], [0.824, 9.21, 18.911], [7.854, 7.796, 12.761], [7.801, 0.777, 17.941], [2.05, 7.493, 14.334], [5.655, 4.032, 14.68], [2.727, 2.54, 19.968], [10.481, 10.237, 11.527], [5.241, 4.291, 17.746], [8.021, 4.085, 14.616]]}, "structure_after_r2SCAN": {"cell_angstrom": [10.5, 10.5, 29.0], "elements": "Si Si O O O O Si Si O Si Si Si O O Si O O O O O Si Si Si O Si Si O O Si Si O Si O O O O O Si Si O O O O O O O O O O O Si O Si O O O Si O O O Si O O O O O O O O Si Si O O O O O O O O Hf Hf O Hf Hf O O Hf O O Hf Hf O O O Hf O O O O O O O Hf O O Hf Hf Hf Hf O O Hf Hf O O O Hf Hf O O O O O O Hf O O Hf Hf O O O O Hf O O Hf O O O Hf O Hf O Ca O O O Ti Ca O Ti Ca O Ca O O O O Ca O Ca", "tags": "010100010111011111010101011000001110111100011011101101011010000110011010122222112222222112211212121211111112222112212221112122121212211111221111111111111111111111", "positions_angstrom": [[0.085, 1.847, 6.38], [0.839, 7.756, 8.999], [5.733, 1.923, 9.043], [1.713, 3.109, 11.975], [9.48, 2.924, 5.749], [9.494, 8.159, 6.32], [8.336, 3.964, 6.376], [4.303, 0.064, 12.755], [6.788, 7.422, 6.09], [2.609, 2.055, 11.044], [6.949, 2.153, 10.126], [5.147, 7.884, 16.848], [6.843, 3.628, 5.801], [3.344, 6.661, 12.028], [4.483, 7.741, 11.51], [2.922, 4.801, 14.189], [8.596, 5.984, 10.661], [3.918, 9.252, 11.913], [8.656, 5.58, 6.272], [10.476, 6.429, 8.54], [0.212, 9.227, 6.671], [0.593, 4.017, 12.743], [4.4, 2.756, 8.648], [9.446, 4.015, 12.321], [8.275, 7.118, 6.752], [9.208, 6.886, 9.486], [0.345, 3.367, 14.199], [4.267, 8.167, 5.309], [3.259, 9.254, 6.059], [3.869, 7.798, 8.427], [1.657, 8.867, 5.948], [5.261, 3.991, 6.062], [7.964, 1.426, 13.967], [5.895, 7.404, 12.078], [1.914, 6.74, 16.946], [4.216, 2.88, 5.437], [8.27, 4.156, 18.337], [7.336, 0.571, 12.74], [9.796, 9.365, 15.063], [3.45, 3.005, 9.947], [1.594, 2.156, 5.831], [10.28, 0.24, 6.184], [2.362, 7.375, 8.855], [4.594, 7.832, 9.85], [6.721, 7.728, 17.307], [8.092, 7.309, 8.372], [8.375, 1.594, 9.51], [1.602, 0.901, 10.649], [7.317, 3.713, 10.572], [3.715, 9.208, 7.63], [8.756, 4.379, 10.916], [3.898, 1.477, 11.95], [5.203, 6.975, 5.988], [8.24, 8.912, 14.989], [8.313, 3.641, 7.956], [10.481, 7.926, 15.434], [1.636, 7.74, 15.752], [0.012, 2.103, 7.982], [10.238, 7.988, 10.29], [4.516, 6.73, 7.428], [3.172, 1.799, 6.108], [5.078, 5.465, 5.362], [3.427, 1.845, 7.719], [1.04, 5.563, 12.627], [9.899, 3.786, 9.918], [3.462, 0.288, 5.552], [4.916, 3.97, 7.675], [3.468, 0.332, 14.086], [6.702, 1.446, 11.509], [9.313, 2.744, 8.85], [2.491, 6.07, 13.294], [0.502, 9.185, 8.29], [10.669, 0.96, 18.913], [4.548, 4.12, 21.909], [2.071, 2.365, 23.666], [4.88, 5.87, 23.72], [10.13, 2.363, 23.721], [2.072, 5.867, 23.667], [5.873, -0.016, 13.29], [9.32, 2.404, 18.334], [3.437, 9.367, 22.193], [7.32, 9.368, 23.665], [6.025, 7.616, 23.295], [0.774, 4.112, 23.296], [4.548, 0.618, 21.909], [2.02, 7.618, 21.708], [0.773, 7.613, 23.295], [3.268, 5.838, 20.053], [8.594, 9.483, 20.047], [0.776, 0.613, 23.296], [8.688, 9.366, 22.193], [10.5, 10.279, 13.907], [7.332, 5.262, 16.276], [9.8, 0.614, 21.908], [4.233, 2.478, 18.131], [7.27, 7.613, 21.708], [9.485, 2.554, 16.307], [2.071, 9.365, 23.666], [4.892, 6.635, 15.829], [7.322, 5.868, 23.668], [8.609, 5.988, 20.064], [3.167, 9.314, 20.132], [6.762, 4.185, 19.575], [9.97, 10.347, 16.351], [5.73, 2.187, 19.501], [2.511, 7.559, 19.181], [2.022, 4.319, 19.606], [3.437, 5.869, 22.194], [6.023, 0.616, 23.296], [4.879, 9.366, 23.72], [7.318, 2.365, 23.665], [3.429, 0.125, 16.098], [9.714, 9.61, 18.385], [10.131, 5.864, 23.718], [2.02, 4.116, 21.71], [8.513, 6.208, 14.208], [8.687, 2.363, 22.194], [8.688, 5.864, 22.193], [4.877, 2.37, 23.721], [6.08, 9.319, 19.529], [5.048, 9.358, 16.118], [2.065, 9.232, 16.088], [9.798, 4.112, 21.909], [8.322, 2.273, 20.104], [3.438, 2.368, 22.193], [7.27, 0.615, 21.709], [3.166, 0.669, 18.046], [6.022, 4.117, 23.297], [10.682, 1.54, 15.144], [7.268, 4.118, 21.71], [6.097, 6.014, 19.604], [2.02, 0.618, 21.708], [9.799, 7.615, 21.906], [7.189, 7.636, 19.444], [4.846, 1.663, 16.34], [0.885, 6.116, 19.336], [6.942, 0.537, 19.708], [1.984, 1.772, 15.733], [4.549, 7.618, 21.907], [10.13, 9.364, 23.72], [2.008, 0.363, 19.616], [10.732, 3.81, 18.775], [8.471, 6.875, 16.048], [9.043, 7.69, 18.103], [1.404, 4.588, 16.203], [4.102, 7.838, 18.06], [2.84, 3.89, 17.808], [8.311, 9.951, 12.116], [9.768, 5.578, 18.637], [6.843, 0.341, 15.842], [9.89, 5.617, 16.781], [5.619, 4.948, 16.143], [3.885, 2.782, 14.211], [1.031, 9.063, 18.902], [7.777, 7.781, 12.875], [8.028, 0.637, 17.966], [2.168, 7.319, 14.274], [5.758, 3.855, 14.748], [2.952, 2.386, 19.985], [10.494, 10.165, 11.539], [5.512, 4.061, 17.809], [8.157, 3.916, 14.592]]}, "run_times": ["melt and quench of 2 cells with the learned potential PET-MAD, 64 runs (162 atoms): 3,599 to 6,695 s each on 4 vCPUs (AMD EPYC, Intel Xeon).", "r²SCAN relaxation, 128 runs (162 atoms): 122 to 796 s each on 16 vCPUs (AMD EPYC, Intel Xeon).", "HSE06 single point, 4 runs (162 atoms): 448 to 781 s each on 16 vCPUs (AMD EPYC, Intel Xeon)."]}